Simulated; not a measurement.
{"fragment": "Mo(CH3)Cl3", "formula": "MoCH3Cl3", "face": "Mo(111)", "about": "Part of a network of reactions for the thermal atomic layer deposition of Mo on itself. The slab was cut from the crystal at rev-vdW-DF2's lattice (a = 3.149 Å), and is 9.7 Å thick, with its lowest 50% of atoms held. In rev-vdW-DF2 its surface energy is 8% above that of the lowest face that was tried, (110). In rev-vdW-DF2's tests of this slab with Cl, CO and an adatom, a finer k-mesh than the energies' moved an energy of adsorption by up to 0.03 eV (1.5%), a wider cell (where the site was the same) by 0.010 eV (0.6%), and more held layers by 0.06 eV (3.7%), where the percentages are of those energies' mean size.", "method": "Plane-wave PAW DFT. rev-vdW-DF2 made the structures and vibrations, from starts that learned potentials proposed, and r²SCAN+rVV10, optB88-vdW and RPBE are single points on those structures. optB88-vdW is close kin to rev-vdW-DF2, so their agreement shows little, and RPBE has no dispersion, so it binds large fragments too weakly. A star marks what is adsorbed. Each fragment is alone in its cell on a clean face, where a film that grows is crowded and rough. Energies are electronic, with no zero-point energy unless they say so. The slab is Mo84, with its lowest 42 atoms held, in a cell of 1.20 nm² by 25 Å, with a dipole correction. Its k-mesh is 2×2 shifted for structures and 3×3 shifted for energies, which are extrapolated from a Gaussian smearing of 0.2 eV. Each energy had a search for lower electronic states. rev-vdW-DF2's also tested for a magnet, and the other methods have spin only where it found one. Free molecules and solids were relaxed in rev-vdW-DF2 too, in cells and meshes of their own, and each method has one cutoff for them and the slab. Atoms count as bonded within 1.22 times the sum of their covalent radii plus 0.1 Å, and hollows of different stacking aren't told apart. Wavenumbers are with the slab held still, so by the reduced mass the stretch of a bond to one of its atoms is too low, by up to about half where that atom is much the lighter.", "search": "The learned potential PET-MAD relaxed 112 starts, which were made by docking it at random sites. It then tried 96 changes to the lowest. Another learned potential relaxed 144 more starts. DFT relaxed 2 of the proposed structures.", "known_errors": ["Against 9 binding energies of H, O and small molecules on Ru, Rh and Ir, derived from measurements, the mean absolute error was 0.33 eV (29% of the mean size) in rev-vdW-DF2, 0.49 (43%) in r²SCAN+rVV10, 0.33 (29%) in optB88-vdW and 0.29 (25%) in RPBE. In rev-vdW-DF2, all of them were too strong. RPBE's error is mostly that of NH₃ and two alkanes, which it binds too weakly or not at all. In rev-vdW-DF2, 7 differences between them of over 0.2 eV (0.61 on average) were 25% off, and 100% had the right sign. So rev-vdW-DF2 missed our pass mark (0.2 eV and 25%, with differences under 50% off and 85% right in sign). Trends between faces are barely tested. No measured case had a halogen, a precursor or a large ligand, or was on Mo or a compound.", "In all 26 whole reactions that were checked against tabulated enthalpies (of metal halides, carbonyls and RuO₄), all four methods put the way from the gaseous precursor to the film too far uphill, by a mean 1.6 to 1.9 eV a molecule (47% to 57% of the mean size). Their spread doesn't show this error, and how it's shared among the steps is unknown.", "A random 75 early fragments were searched again, about three times as hard and from another seed. In rev-vdW-DF2 that found a state over 0.1 eV lower (3% of a mean formation energy) in 6 of them, by at most 0.8 eV. The larger ones among them had had about 50 to 65 starts on PET-MAD, where later ones have 112."], "first_starts_that_became_something_else_on_PET-MAD": {"Mo(CH3)Cl2* + Cl*": 48, "Mo(CH3)Cl* + 2 Cl*": 39, "Mo(CH3)* + 3 Cl*": 2, "MoCl2* + CH3* + Cl*": 1}, "formation_energy_eV": {"reaction": "Mo(solid) + CH4(g) + 3 HCl(g) → Mo(CH3)Cl3* + 2 H2(g)", "rev-vdW-DF2": -5.51, "r²SCAN+rVV10": -6.12, "optB88-vdW": -5.59, "RPBE": -3.61, "range": "2.51 eV, 48% of their mean size (0.61 eV without RPBE)", "signs": "agree"}, "in_rev-vdW-DF2": {"bonded": "Mo to 7 Mo; C to 2 Mo; H to 1 Mo; Cl to 1 Mo; Cl to 2 Mo (×2)", "bonds_to_the_slab_Å": {"Mo1–Mo(s)": [2.51, 2.72, 2.8, 2.93, 2.98, 3.08, 3.13], "C2–Mo(s)": [2.31, 2.46], "H4–Mo(s)": [2.15], "Cl6–Mo(s)": [2.37], "Cl7–Mo(s)": [2.45, 2.67], "Cl8–Mo(s)": [2.58, 2.59]}, "own_bonds_Å": {"Mo1–C2": 2.31, "C2–H3": 1.14, "C2–H4": 1.13, "C2–H5": 1.11, "Mo1–Cl6": 2.75, "Mo1–Cl7": 2.58, "Mo1–Cl8": 2.67}, "bader_charge_e": -1.69, "bader_charges_e": {"Mo1": 0.6, "C2": -0.52, "H3": -0.04, "H4": 0.0, "H5": 0.07, "Cl6": -0.58, "Cl7": -0.6, "Cl8": -0.62}, "work_function_eV": {"clean": 4.27, "with_it": 4.37}, "d_band_centre_of_the_bonded_atoms_when_clean_eV": -0.17, "largest_move_of_a_slab_atom_Å": 0.24, "wavenumbers_cm-1": "71 84 90 97 120 137 138 182 193 218 228 252 267 307 376 439 463 654 1225 1235 1337 2488 2640 2928", "structure_Å": "Mo1 0.00 0.00 1.00; C2 -1.84 1.22 1.66; H3 -2.91 0.84 1.49; H4 -1.97 2.33 1.84; H5 -1.59 0.80 2.66; Cl6 -1.45 -1.78 2.51; Cl7 1.68 -1.76 1.85; Cl8 1.23 2.21 1.86; Mo(s) 0.11 -0.03 -1.50; Mo(s) 1.84 1.93 -0.63; Mo(s) -2.40 0.47 -0.62; Mo(s) 0.93 -2.44 -0.62; Mo(s) -0.68 2.48 0.13; Mo(s) 2.79 -0.49 0.06; Mo(s) -1.65 -2.10 0.16"}, "doubts": ["Some of these results are doubtful; see the notes after them."], "notes_on_the_results": {"doubts": ["In DFT 1 of its 2 starts didn't stay whole, and the lowest of those became Mo(CH3)Cl* + 2 Cl*, so this minimum may be a high and short-lived one, whose energy is no guide to how strongly the face binds it."]}, "run_times": ["a search for a fragment's poses with the learned potential PET-MAD (92 atoms): 781 s on 16 vCPUs (AMD EPYC).", "relaxations with a learned potential, and not DFT (92 atoms): 29 s on one shared H100.", "rev-vdW-DF2 relaxation of a slab, 3 runs (84 to 92 atoms): 71 to 313 s each on 16 vCPUs (AMD EPYC, Intel Xeon).", "rev-vdW-DF2 single point on a slab, with a search for lower electronic states, 3 runs (84 to 92 atoms): 55 to 929 s each on 16 vCPUs (AMD EPYC, Intel Xeon).", "r²SCAN+rVV10 single point on a slab, with a search for lower electronic states, 2 runs (84 to 92 atoms): 183 to 670 s each on 16 vCPUs (AMD EPYC, Intel Xeon).", "optB88-vdW single point on a slab, with a search for lower electronic states, 2 runs (84 to 92 atoms): 81 to 330 s each on 16 vCPUs (Intel Xeon).", "RPBE single point on a slab, with a search for lower electronic states, 2 runs (84 to 92 atoms): 131 to 168 s each on 16 vCPUs (Intel Xeon).", "rev-vdW-DF2 force constants of an adsorbate by finite differences in the DFT code, 2 runs (92 atoms): 462 to 725 s each on 16 vCPUs (AMD EPYC)."]}